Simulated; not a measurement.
{"formula": "NiCu3Ga", "space_group": "Cmcm", "property": "orbital make-up of the electronic states", "method": {"name": "r²SCAN, with Löwdin's projections of the states", "program": "our DFT code", "known_error": "In our tests on 61 crystals, our DFT code and VASP agreed within 0.05 eV on a centre and 1 point on a share nine times in ten, but another choice of orbitals often changes a share by 10 to 60% of itself, and typically moves a centre by 0.1 eV, or by 0.3 for an early metal's d and 0.7 for a metal's p."}, "notes": ["Our DFT code projects the states on free atoms' orbitals, made orthogonal by Löwdin's method, and our own script averages over energy, so counts and shares are approximate.", "A shell's centre is the mean energy of the middle 80% of its filled states, over all its element's atoms, and its marks are the means around their 10% and 90% points. Its count includes its share of the bonds, so a formally empty shell has one too.", "Energies are from the Fermi level, and states are counted down to −12 eV, or −17 for Ga 4s and Ga 4p. A shell may have gaps between its marks, so its centre is a mean and needn't be a level. Weight in a distant band can pull a mark far out, and the centre too.", "Densities of states are of both spins, and are converged to about 5%, except beside narrow peaks and in dips. Those at the Fermi level are averaged over about 0.1 eV, so beside a steep edge they take in its tail.", "The rest of the states lies in shells that aren't named, such as most elements' outer s, or in no orbital, as between the atoms. Most metals' empty p shells aren't projected on, so their neighbours' counts and shares take in part of that weight."], "values": {"filled_shells": {"Ni 3d": {"electrons_per_atom": 9.0, "centre_eV": -1.61, "lower_mark_eV": -3.6, "upper_mark_eV": -0.7}, "Cu 3d": {"electrons_per_atom": 9.7, "centre_eV": -3.28, "lower_mark_eV": -4.6, "upper_mark_eV": -1.9}, "Ga 4s": {"electrons_per_atom": 1.3, "centre_eV": -7.26, "lower_mark_eV": -9.7, "upper_mark_eV": -1.9}, "Ga 4p": {"electrons_per_atom": 2.7, "centre_eV": -4.06, "lower_mark_eV": -7.1, "upper_mark_eV": -0.8}}, "states_at_the_fermi_level_per_eV_per_atom": 0.36, "mean_states_per_eV_per_atom_in_ranges_from_the_fermi_level": {"−1.5 to 0 eV": 0.96, "−0.3 to 0 eV": 0.43, "0 to 0.3 eV": 0.33, "0 to 1.5 eV": 0.31}, "shares_at_the_fermi_level_percent": {"Ni 3d": 34, "Ga 4p": 22, "Cu 3d": 18, "Ga 4s": 4, "the rest": 22}, "states_at_the_fermi_level_per_eV_per_atom_of_its_element": {"Ni 3d": 0.61, "Cu 3d": 0.11, "Ga 4s": 0.072, "Ga 4p": 0.41}}, "structure": {"cell": {"a": 4.212, "b": 11.506, "c": 4.923}, "sites": [["Ni", "4c", 0, 0.1083, 0.25], ["Cu", "4c", 0, 0.5008, 0.25], ["Cu", "8f", 0, 0.3085, 0.5021], ["Ga", "4c", 0, 0.8873, 0.25]], "relaxed_in": "r²SCAN", "starting_structure": "a calculated one from the Alexandria database"}, "ground_state": {"method": "r²SCAN", "program": "our DFT code", "energy_above_hull_meV_per_atom": 107, "magnetic_order": "none"}, "notes_on_the_results": {"notes": ["Within 1.5 eV of the Fermi level the density of states, per eV and atom and averaged over about 0.1 eV, is highest (2.30) at −1.10 eV. It stays above half of that from −1.33 to −0.93 eV. Within 1.5 eV of the Fermi level it is lowest (0.25) at the upper end of that range."]}, "run_times": {"this_property": ["Our DFT code, r²SCAN single point with density of states (10 atoms, 567 k-points, 3,757-point k-mesh for the density of states): 43 s on 16 vCPUs (Intel Xeon)."]}}